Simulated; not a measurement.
{"formula": "Sr3PtAu3", "space_group": "C2/m", "property": "plasma frequency and Fermi velocity", "method": {"name": "r²SCAN", "program": "The DFT code and BoltzTraP2 26.3.1", "known_error": "In our tests on 28 metals, its plasma frequencies missed the measured ones by 13% in the median and were mostly too high, most of all in the magnets Fe and FeSn, at 1.7 and 2.6 times the measured."}, "notes": ["BoltzTraP2 interpolated the bands from 3727 irreducible k-points. The sums over the Fermi surface are at 300 K, without spin–orbit coupling. The plasma frequency is Drude's, unscreened. All electrons are taken to have one mean free path λ, which isn't calculated. Correlations that make electrons heavier are left out."], "structure": {"cell": {"a": 11.445, "b": 4.381, "c": 16.377, "beta": 110.23}, "sites": [["Sr", "4i", 0.0752, 0, 0.4046], ["Sr", "4i", 0.1001, 0, 0.9218], ["Sr", "4i", 0.2574, 0, 0.2336], ["Pt", "4i", 0.2487, 0, 0.6342], ["Au", "4i", 0.3825, 0, 0.4415], ["Au", "4i", 0.3849, 0, 0.9247], ["Au", "4i", 0.4639, 0, 0.7717]], "relaxed_in": "r²SCAN", "starting_structure": "a calculated one from the Alexandria database"}, "values": {"plasma_frequency_eV": 3.35, "rms_fermi_velocity_1e5_m_per_s": 5.56, "resistivity_times_mean_free_path_1e-16_ohm_m2": 26.2, "lowest_plasma_frequency_eV": 2.84, "highest_plasma_frequency_eV": 4.06, "resistivity_times_mean_free_path_along_best_axis_1e-16_ohm_m2": 19.2, "resistivity_times_mean_free_path_along_worst_axis_1e-16_ohm_m2": 36.3}, "ground_state": {"method": "r²SCAN", "program": "dft", "energy_above_hull_meV_per_atom": 32, "magnetic_order": "none"}, "notes_on_the_results": {"notes": ["The plasma frequency is 4.06 eV at 16° from the normal to the ab plane, 3.03 along b and 2.84 at 16° from a, with a root mean square of 3.35. On their own k-mesh, these sums have 0.38 states per eV and atom at the Fermi level.", "The resistivity times λ is 19.2 × 10⁻¹⁶ Ω m² along [101], 28.8 along b and 36.3 at 21° from [10−1], with a harmonic mean of 26.2."]}, "run_times": {"this_property": ["r²SCAN single point with band energies, 14 runs (14 atoms, 120 k-points): from 16 s (bands at 163 k-points) to 2.3 min (bands at 320 k-points) on 16 vCPUs, summing to 18 min.", "BoltzTraP2, band interpolation and Boltzmann transport, 4 runs (14 atoms, 7 bands): from 4 s (64 irreducible k-points) to 10 s (1,093 irreducible k-points) on 4 vCPUs (AMD EPYC), summing to 25 s.", "BoltzTraP2, band interpolation and Boltzmann transport (14 atoms, 7 bands, 3,727 irreducible k-points): 35 s on 32 vCPUs (AMD EPYC).", "Together these used 5.1 vCPU-hours."]}}